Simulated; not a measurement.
{"formula": "C4H16Cl4N2O2Pd", "space_group": "P2_1/c", "property": "Bader charges", "method": {"name": "r²SCAN+rVV10, with Bader's analysis of the density", "program": "our DFT code", "known_error": "In our tests on over 100 crystals, our DFT code's and VASP's mean charges of an element differed by 0.01 e in the median, and by about 0.3 e at most, in perchlorates, where our DFT code's match a calculation with all the electrons."}, "notes": ["Sites are numbered by element in the order of the structure's list, and are given only where an element's atoms differ by 0.05 e or more.", "A Bader charge is not an oxidation state: in a salt it's usually smaller, and in an alloy it also counts how the atoms share the space.", "Our own script averages the atoms' charges, and gives any maximum of the density on a bond between two like atoms of a non-metal or metalloid to those atoms.", "The remaining notes are on the crystal's structure and ground state.", "Another structure of this formula may hold other molecules, as an isomer does, and then isn't a form of the same compound.", "In a crystal of molecules, the gap in r²SCAN+rVV10 was typically 35 to 45% narrower than by G₀W₀ in our tests."], "structure": {"cell": {"a": 8.564, "b": 6.859, "c": 10.84, "beta": 111.76}, "sites": [["N", "4e", 0.3268, 0.0173, 0.4162], ["H", "4e", 0.1527, 0.5938, 0.1445], ["H", "4e", 0.1921, 0.1268, 0.6503], ["H", "4e", 0.2337, 0.0212, 0.3233], ["H", "4e", 0.2702, 0.0269, 0.4866], ["H", "4e", 0.3235, 0.711, 0.4239], ["H", "4e", 0.3763, 0.1825, 0.919], ["H", "4e", 0.4627, 0.6877, 0.8534], ["H", "4e", 0.4963, 0.1676, 0.3529], ["Pd", "2a", 0, 0, 0], ["C", "4e", 0.4149, 0.674, 0.9332], ["C", "4e", 0.4463, 0.182, 0.4313], ["O", "4e", 0.2295, 0.4986, 0.1312], ["Cl", "4e", 0.0128, 0.1759, 0.8209], ["Cl", "4e", 0.2856, 0.0309, 0.1119]], "relaxed_in": "r²SCAN+rVV10", "starting_structure": "a measured one from the Crystallography Open Database"}, "values": {"mean_charges_e": {"N": -1.12, "H": 0.32, "Pd": 0.65, "C": 0.28, "O": -1.22, "Cl": -0.56}, "charges_of_unlike_sites_e": {"H1": 0.61, "H2": 0.59, "H3": 0.48, "H4": 0.52, "H5": 0.1, "H6": 0.11, "H7": 0.09, "H8": 0.09}, "mean_basin_volumes_Å3": {"N": 10.2, "H": 4.1, "Pd": 21.6, "C": 7.8, "O": 20.5, "Cl": 28.8}}, "ground_state": {"method": "r²SCAN+rVV10", "program": "our DFT code", "energy_above_hull_meV_per_atom": 90, "magnetic_order": "none"}, "notes_on_the_results": {"notes": ["The remaining notes are on the crystal's structure and ground state.", "Another structure of this formula, a measured one (COD 2228494) in space group P2_1/c too but with its atoms arranged differently, lies 13 meV per atom above the crystal."]}, "run_times": {"this_property": ["Our DFT code, r²SCAN+rVV10 single point with Bader charges (58 atoms, 72 k-points): 40 s on 16 vCPUs (Intel Xeon)."]}}